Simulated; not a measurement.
{"formula": "CrPaO4", "space_group": "Pbcn", "property": "altermagnetism and spin splitting", "method": {"name": "r²SCAN+U (U = 1 eV on Cr)", "program": "dft", "known_error": "Its classing of a given order agreed with a second analysis for all 137 antiferromagnets in our tests, so it is as sure as the calculated order and structure."}, "notes": ["The values leave out spin–orbit coupling.", "The remaining notes are on the crystal's structure and ground state.", "Few compounds of Pa have been made, so a missing competing phase is likelier than usual.", "In our tests on oxides, the gap in r²SCAN with a U missed measured ones by 0.5 eV on average, and was about as often too wide as too narrow.", "With spin–orbit coupling a gap in r²SCAN+U is usually too narrow, so it needn't be nearer the real one than the gap without.", "r²SCAN+U can choose the wrong magnetic order, or give one to a crystal that really has none."], "values": {"is_altermagnet": false, "largest_spin_moment_within_a_sphere_μB": 2.39, "best_other_order_less_best_altermagnet_meV_per_magnetic_atom": -1.8}, "structure": {"cell": {"a": 4.965, "b": 11.874, "c": 5.076}, "sites": [["Cr", "4c", 0, 0.0627, 0.25], ["Pa", "4c", 0, 0.3348, 0.25], ["O", "8d", 0.2171, 0.1879, 0.0933], ["O", "8d", 0.2248, 0.0509, 0.5686]], "relaxed_in": "r²SCAN+U (U = 1 eV on Cr)", "starting_structure": "a guess, made by putting other elements into another crystal's structure, and relaxing or resizing it with learned potentials"}, "ground_state": {"method": "r²SCAN+U", "program": "dft", "energy_above_hull_meV_per_atom": 0, "magnetic_order": "antiferromagnetic"}, "notes_on_the_results": {"notes": ["In the calculated order, spins are opposed in all of the Cr–Cr pairs at 2.94 Å. The real crystal's pattern can be another.", "It isn't an altermagnet, since an inversion takes one spin's atoms to the other's, which makes the two spins' bands the same at every k-point. Of the orders that were searched, the best altermagnet lies 1.8 meV per Cr higher. That compares the best order of each sort on the structure and k-points of the search's rougher runs, and so leaves out what each gains by relaxing."]}}